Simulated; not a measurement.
{"formula": "C8H5BrCl3N3", "space_group": "P2_1/m", "property": "refractive index and optical absorption", "method": {"name": "r²SCAN+rVV10 by independent particles, moved to HSE06's gap, without excitons, local fields, phonons or spin–orbit coupling", "program": "dft", "known_error": "In our tests on three crystals of molecules or rare-gas atoms the refractive index was 6 to 9% too high, partly because their relaxed cells are denser than the measured ones."}, "notes": ["Local fields, which are strong in a molecule or a molecular ion, would lower the index most along its bonds, and can halve the birefringence.", "The onsets rest on HSE06's gap, which is too narrow in such crystals, and leave out excitons, which lower a real edge and so take back much of that error, or reverse it. In our two tests, that gap lay 0.3 and 0.4 eV above the measured edge of absorption.", "Coordinates of k are in the reciprocal axes of the conventional cell.", "The remaining notes are on the crystal's structure and ground state.", "A measured crystal that otherwise matches it is reported with a distortion to a lower symmetry, which the calculated one lacks.", "In a crystal of molecules, the gap in r²SCAN+rVV10 was typically 35 to 45% narrower than by G₀W₀ in our tests."], "values": {"refractive_index_at_long_wavelengths": 1.85, "electronic_permittivity": 3.41, "refractive_index_at_589_nm": 1.91, "refractive_index_at_589_nm_by_polarisation": {"along b": 1.66, "at 37° from a": 1.95, "at 39° from c": 2.09}, "birefringence_at_long_wavelengths": 0.365, "birefringence_at_589_nm": 0.433, "abbe_number": 15, "onset_of_direct_absorption_at_1_per_μm_eV": 3.25, "onset_above_band_gap_eV": 0.08, "onset_of_direct_absorption_at_10_per_μm_eV": 3.33, "direct_absorption_at_589_nm_per_μm": 0, "efficiency_of_an_ideal_solar_cell_0.5_μm_thick_by_direct_absorption_percent": 2.1}, "structure": {"cell": {"a": 7.286, "b": 6.56, "c": 11.15, "beta": 91.38}, "sites": [["C", "2e", 0.0081, 0.25, 0.089], ["C", "2e", 0.1144, 0.25, 0.3217], ["C", "2e", 0.2391, 0.25, 0.2269], ["C", "2e", 0.5594, 0.25, 0.9297], ["C", "2e", 0.7219, 0.25, 0.0119], ["C", "2e", 0.7828, 0.25, 0.3886], ["C", "2e", 0.9069, 0.25, 0.9823], ["C", "2e", 0.9293, 0.25, 0.2962], ["H", "2e", 0.1641, 0.25, 0.4137], ["H", "2e", 0.3857, 0.25, 0.2455], ["H", "2e", 0.433, 0.25, 0.9799], ["H", "4f", 0.4393, 0.6153, 0.1281], ["N", "2e", 0.1876, 0.25, 0.113], ["N", "2e", 0.7032, 0.25, 0.1321], ["N", "2e", 0.8754, 0.25, 0.1783], ["Br", "2e", 0.0116, 0.25, 0.8314], ["Cl", "2e", 0.8743, 0.25, 0.5376], ["Cl", "4f", 0.3556, 0.5254, 0.6287]], "relaxed_in": "r²SCAN+rVV10", "starting_structure": "a measured one from the Crystallography Open Database"}, "ground_state": {"method": "r²SCAN+rVV10", "program": "dft", "energy_above_hull_meV_per_atom": 317, "magnetic_order": "none"}, "notes_on_the_results": {"notes": ["Every transition is moved up by 0.75 eV, which makes the least direct gap 3.25 eV, as in HSE06. The band gap in HSE06 is 3.18 eV, and without phonons nothing is absorbed between the two.", "The transition across r²SCAN+rVV10's least direct gap, at a point near k = (0.5, 0.33, −0.5), is weak: its Kane energy 2|p|²/m is 0.18 eV, as a mean over polarisations. That is summed over the 2 transitions within about 0.03 eV of the lowest. The first transition at that point whose mean Kane energy is 1 eV or more lies 1.68 eV higher. But absorption is strong just above that gap, so the transition across the least direct gap doesn't describe the edge.", "Some polarisation reaches 1 per μm at 3.25 eV, and at 3.35 eV all of them do, a spread of 0.09 eV. The first polarisation lies at 31° from c and the last at 28° from a, 85° apart.", "Up to 10 eV, the mean ε₂, smoothed by 0.1 eV, has 6 peaks, of which the lowest in energy and the most prominent are 1.3 at 3.4 eV, 2.9 at 4.3 eV, 3.7 at 5.0 eV and 3.5 at 7.0 eV.", "Sunlight (AM1.5G) offers 1.1 mA/cm² above the band gap of 3.18 eV, of which a film 500 nm thick on a mirror, with no reflection at its front, absorbs 0.8 by direct transitions. With only the radiative loss of a perfect absorber with that gap, a film's efficiency would be 2.1%.", "The remaining notes are on the crystal's structure and ground state.", "Its volume ends 5% smaller than in the measured structure from which it began. The calculation leaves out thermal and zero-point expansion.", "The crystal's relaxation began in space group P2_1 with 40 atoms in the primitive cell, and ended within 0.03 Å of the higher symmetry of space group P2_1/m."]}, "run_times": {"this_property": ["HSE06 single point with band energies (40 atoms, 18 k-points, bands at 8 k-points): 52 s on 16 vCPUs (AMD EPYC).", "r²SCAN+rVV10 single point with independent-particle optics (40 atoms, 36 k-points, 18-point k-mesh for the optics, 196 bands, k·p interpolation between the k-points): 33 s on 16 vCPUs (AMD EPYC).", "r²SCAN+rVV10 single point with independent-particle optics (40 atoms, 36 k-points, 1 k-point for the optics, 62 empty bands): 31 s on 16 vCPUs (AMD EPYC).", "Together these used 31 vCPU-minutes."]}}